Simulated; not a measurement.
{"formula": "Na6ZnBr6Cl2", "space_group": "Fm-3m", "property": "electric field gradients and quadrupole couplings", "method": {"name": "r²SCAN+rVV10", "program": "dft", "known_error": "In our tests on 74 crystals, 83 quadrupole couplings of various elements lay typically 10% from the measured ones, and within 25% four times in five, though small ones can be far off."}, "notes": ["The gradients are for atoms at rest. Vzz is the tensor's principal value of largest size. A coupling is the size of eQVzz/h, for the isotope's tabulated quadrupole moment Q (Stone, IAEA, INDC(NDS)-0833, 2021).", "The remaining notes are on the crystal's structure and ground state.", "The gap of a halide in r²SCAN+rVV10 is typically 25 to 35% too narrow, by our tests."], "structure": {"cell": {"a": 11.497}, "sites": [["Na", "24d", 0, 0.25, 0.25], ["Zn", "4a", 0, 0, 0], ["Br", "24e", 0.2305, 0, 0], ["Cl", "8c", 0.25, 0.25, 0.25]], "relaxed_in": "r²SCAN+rVV10", "starting_structure": "a calculated one, made by putting other elements into a structure from the Materials Project or the Crystallography Open Database and relaxing it with the learned potential PET-OMat"}, "values": {"sites": {"Na": {"Vzz_1e21_V_per_m2": -0.25, "asymmetry": 0.1, "isotope": "23Na", "quadrupole_coupling_size_MHz": 0.626, "highest_NQR_line_MHz": 0.314}, "Zn": {"Vzz_1e21_V_per_m2": 0.0}, "Br": {"Vzz_1e21_V_per_m2": 11.4, "asymmetry": 0.0, "Vzz_axis": "along ⟨100⟩ (towards a neighbouring Zn)", "isotope": "79Br", "quadrupole_coupling_size_MHz": 84.8, "highest_NQR_line_MHz": 42.4}, "Cl": {"Vzz_1e21_V_per_m2": 0.0}}}, "ground_state": {"method": "r²SCAN+rVV10", "program": "dft", "energy_above_hull_meV_per_atom": 25, "magnetic_order": "none"}, "notes_on_the_results": {"notes": ["Among the atoms of Br, Vzz lies along 3 different directions.", "By Löwdin's projections, Br's p orbital along the axis of Vzz holds 1.86 electrons, and the two across it 1.92 each on average. These counts move charge from anions to cations, so they compare only between sites with like neighbours, and to about 0.03 electron. In our tests an imbalance of under 0.2 electron followed the gradient poorly."]}, "run_times": {"this_property": ["r²SCAN+rVV10 single point with electric field gradients (15 atoms, 5×5×5 k-mesh): 17 s on 4 vCPUs (Intel Xeon).", "r²SCAN+rVV10 single point (15 atoms, 5×5×5 k-mesh): 19 s on 4 vCPUs (Intel Xeon).", "Together these used 2.4 vCPU-minutes."]}}